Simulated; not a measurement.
{"formula": "SrVAsO6", "space_group": "P-31c", "property": "infrared spectrum", "method": {"name": "r²SCAN, from the harmonic vibrations at Γ and the Born charges", "program": "dft", "known_error": "In our tests of r²SCAN on 200 measured infrared and Raman lines of 41 crystals, half of the frequencies were within 1.6% and nine in ten within 7%, soft ones worst, but no intensity was compared with a measurement."}, "notes": ["By symmetry, the optical modes are 3A1g + 8Eg, seen in Raman spectra alone; 5A2u + 9Eu, seen in infrared spectra alone; and 4A1u + 5A2g, seen in neither.", "Only a few kinds of bond are examined in naming a mode's motion, so it may also stretch others.", "The lines are at their harmonic, transverse frequencies, and a negative one is imaginary. Stability away from Γ wasn't calculated. Intensities are areas, averaged over directions and for a mole of the formula as it's written. A relative one has the largest as 100, and is null where symmetry forbids the line. Brackets give the direction of the field that is absorbed. Only the main shares of the kinetic energy are given.", "The remaining notes are on the crystal's structure and ground state.", "The gap in r²SCAN is typically 20 to 30% too narrow, by our tests."], "caution": "Some of these results are doubtful; see the notes after them.", "structure": {"cell": {"a": 4.949, "c": 10.742}, "sites": [["Sr", "2b", 0, 0, 0], ["V", "2c", "1/3", "2/3", 0.25], ["As", "2d", "2/3", "1/3", 0.25], ["O", "12i", 0.0063, 0.3917, 0.653]], "relaxed_in": "r²SCAN", "starting_structure": "a calculated one from the Alexandria database"}, "values": {"infrared_active_lines": 14, "strongest_line_cm-1": null, "as_calculated_for_the_unstable_structure": {"strongest_line_cm-1": 311, "its_intensity_km_per_mol": 3792, "total_intensity_km_per_mol": 9462, "highest_polar_longitudinal_frequency_cm-1": 732, "lines": [{"frequency_cm-1": -72, "symmetry": "A2u (∥ c)", "relative_intensity": 4, "raman_active": false, "kinetic_energy": "As 44%, V 42%"}, {"frequency_cm-1": 58, "symmetry": "A2g", "relative_intensity": null, "raman_active": false, "kinetic_energy": "V 55%, As 43%"}, {"frequency_cm-1": 75, "symmetry": "Eg", "relative_intensity": null, "raman_active": true, "kinetic_energy": "O 43%, As 34%, V 23%"}, {"frequency_cm-1": 105, "symmetry": "Eu (⊥ c)", "relative_intensity": 0, "raman_active": false, "kinetic_energy": "Sr 99%"}, {"frequency_cm-1": 118, "symmetry": "A2g", "relative_intensity": null, "raman_active": false, "kinetic_energy": "O 46%, As 31%, V 23%"}, {"frequency_cm-1": 127, "symmetry": "Eu (⊥ c)", "relative_intensity": 5, "raman_active": false, "kinetic_energy": "Sr 71%"}, {"frequency_cm-1": 159, "symmetry": "A2u (∥ c)", "relative_intensity": 3, "raman_active": false, "kinetic_energy": "Sr 51%, O 30%, V 19%"}, {"frequency_cm-1": 194, "symmetry": "A1u", "relative_intensity": null, "raman_active": false, "kinetic_energy": "Sr 97%"}, {"frequency_cm-1": 203, "symmetry": "Eu (⊥ c)", "relative_intensity": 2, "raman_active": false, "kinetic_energy": "O 100%"}, {"frequency_cm-1": 219, "symmetry": "Eg", "relative_intensity": null, "raman_active": true, "kinetic_energy": "O 100%"}, {"frequency_cm-1": 280, "symmetry": "A2u (∥ c)", "relative_intensity": 1, "raman_active": false, "kinetic_energy": "O 76%"}, {"frequency_cm-1": 282, "symmetry": "A2g", "relative_intensity": null, "raman_active": false, "kinetic_energy": "O 88%"}, {"frequency_cm-1": 304, "symmetry": "A1u", "relative_intensity": null, "raman_active": false, "kinetic_energy": "O 98%"}, {"frequency_cm-1": 311, "symmetry": "Eu (⊥ c)", "relative_intensity": 100, "raman_active": false, "kinetic_energy": "O 69%, As 15%"}, {"frequency_cm-1": 315, "symmetry": "A1g", "relative_intensity": null, "raman_active": true, "kinetic_energy": "O 100%"}, {"frequency_cm-1": 316, "symmetry": "Eg", "relative_intensity": null, "raman_active": true, "kinetic_energy": "O 70%, V 15%, As 15%"}, {"frequency_cm-1": 380, "symmetry": "Eg", "relative_intensity": null, "raman_active": true, "kinetic_energy": "As 39%, V 38%, O 23%"}, {"frequency_cm-1": 381, "symmetry": "Eu (⊥ c)", "relative_intensity": 0, "raman_active": false, "kinetic_energy": "V 39%, As 38%, O 22%"}, {"frequency_cm-1": 459, "symmetry": "Eu (⊥ c)", "relative_intensity": 75, "raman_active": false, "kinetic_energy": "O 94%", "motion": "stretches V–O"}, {"frequency_cm-1": 471, "symmetry": "Eg", "relative_intensity": null, "raman_active": true, "kinetic_energy": "O 96%", "motion": "stretches V–O"}, {"frequency_cm-1": 515, "symmetry": "Eu (⊥ c)", "relative_intensity": 27, "raman_active": false, "kinetic_energy": "O 81%, V 19%", "motion": "stretches As–O"}, {"frequency_cm-1": 523, "symmetry": "Eg", "relative_intensity": null, "raman_active": true, "kinetic_energy": "O 80%, V 20%", "motion": "stretches As–O"}, {"frequency_cm-1": 540, "symmetry": "Eu (⊥ c)", "relative_intensity": 5, "raman_active": false, "kinetic_energy": "O 95%"}, {"frequency_cm-1": 547, "symmetry": "Eg", "relative_intensity": null, "raman_active": true, "kinetic_energy": "O 96%"}, {"frequency_cm-1": 588, "symmetry": "A2u (∥ c)", "relative_intensity": 5, "raman_active": false, "kinetic_energy": "O 86%", "motion": "stretches As–O"}, {"frequency_cm-1": 591, "symmetry": "A2g", "relative_intensity": null, "raman_active": false, "kinetic_energy": "O 97%", "motion": "stretches As–O"}, {"frequency_cm-1": 627, "symmetry": "A2u (∥ c)", "relative_intensity": 22, "raman_active": false, "kinetic_energy": "O 71%, V 15%", "motion": "stretches V–O"}, {"frequency_cm-1": 694, "symmetry": "Eu (⊥ c)", "relative_intensity": 0, "raman_active": false, "kinetic_energy": "O 94%", "motion": "stretches As–O"}, {"frequency_cm-1": 700, "symmetry": "A1g", "relative_intensity": null, "raman_active": true, "kinetic_energy": "O 100%", "motion": "stretches As–O"}, {"frequency_cm-1": 701, "symmetry": "A1u", "relative_intensity": null, "raman_active": false, "kinetic_energy": "O 100%", "motion": "stretches As–O"}, {"frequency_cm-1": 702, "symmetry": "Eg", "relative_intensity": null, "raman_active": true, "kinetic_energy": "O 93%", "motion": "stretches As–O"}, {"frequency_cm-1": 730, "symmetry": "A2g", "relative_intensity": null, "raman_active": false, "kinetic_energy": "O 67%, V 19%", "motion": "stretches V–O"}, {"frequency_cm-1": 735, "symmetry": "A1g", "relative_intensity": null, "raman_active": true, "kinetic_energy": "O 100%", "motion": "stretches V–O"}, {"frequency_cm-1": 736, "symmetry": "A1u", "relative_intensity": null, "raman_active": false, "kinetic_energy": "O 100%", "motion": "stretches V–O"}]}}, "ground_state": {"method": "r²SCAN", "program": "dft", "energy_above_hull_meV_per_atom": 58, "magnetic_order": "none"}, "notes_on_the_results": {"notes": ["No line or strength counts as a value, since the structure is unstable.", "The Born charges, as means over directions and each element's atoms, are 2.78 for Sr, 5.45 for V, 4.65 for As and −2.15 for O. A line's dipole needn't follow from the mean Born charges, since their principal values run from 2.41 to 3.51 for Sr, from 3.50 to 6.42 for V, from 1.64 to 6.15 for As and from −3.64 to −1.08 for O.", "An imaginary frequency means that in r²SCAN the crystal would distort along that vibration. Moving the atoms along the vibration at 72i cm⁻¹ would lower the space group to P31c."]}, "run_times": {"this_property": ["r²SCAN DFPT Γ-point phonons, permittivity and Born charges with their ground state (18 atoms, 75 k-points, further k-points of its own for the field's response): 67 s on 16 vCPUs (AMD EPYC)."]}}